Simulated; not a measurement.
{"formula": "TaW", "space_group": "Pm-3m", "property": "optical response and colour of a metal", "method": {"name": "r²SCAN", "program": "dft", "known_error": "In our tests on 21 metals, its reflectance near 633 nm missed the measured one by 4 percentage points in the median, but by 19 to 28 in copper, TiN and AuAl₂, and in an earlier test by 38 in VN."}, "notes": ["The spectrum is that of independent particles, without local fields or spin–orbit coupling. The free electrons' damping isn't calculated, but taken as 0.1 eV. The transitions between bands are smeared by 0.1 eV, and their lifetimes, which would smooth peaks and dips, are left out.", "A reflectance is a flat surface's at normal incidence, and the colour is that of its mirror reflection in daylight. They and ε are means over polarisations. The film is free-standing and has that mean ε, and the sunlight is AM1.5G. The sphere is far smaller than the wavelength, and a value for a range is a mean over photon energy.", "The lowest plasmon is taken as the first energy at which ε₁ rises through zero with an ε₂ under 2, or under 5 if that zero is sharp. The strongest peak of energy loss can lie far higher. Over 8 eV ε₁ often grazes zero, so the plasmon can be many eV wide, and another zero could have counted. Its energy hasn't been tested against measurement."], "values": {"unscreened_plasma_energy_of_free_electrons_eV": 8.06, "lowest_plasmon_eV": 21.59, "interband_onset_eV": null, "reflectance_percent": {"450 nm": 48, "550 nm": 47, "633 nm": 53, "650 nm": 56}, "permittivity_at_633_nm": {"ε1": -3.1, "ε2": 15}, "interband_ε2": {"0.5 eV": 16, "0.75 eV": 17, "1 eV": 19, "1.25 eV": 21, "1.5 eV": 22, "2 eV": 14, "3 eV": 17, "5 eV": 22}, "plasmonic_quality_−ε1/ε2_at_633_nm": 0.21, "colour_CIELAB": {"L*": 75, "a*": 4, "b*": 0, "C*": 4}, "sunlight_absorbed_by_an_opaque_piece_percent": 36, "daylight_through_a_10_nm_film_percent": 29, "absorption_of_a_small_sphere_in_water_um2_per_um3": {"400 to 700 nm": 14, "700 to 1350 nm": 4.6}, "mean_interband_ε2_from_800_to_2500_nm": 19}, "structure": {"cell": {"a": 3.227}, "sites": [["Ta", "1a", 0, 0, 0], ["W", "1b", 0.5, 0.5, 0.5]], "relaxed_in": "r²SCAN", "starting_structure": "a calculated one from the Open Quantum Materials Database"}, "ground_state": {"method": "r²SCAN", "program": "dft", "energy_above_hull_meV_per_atom": 9, "magnetic_order": "none"}, "notes_on_the_results": {"notes": ["The DFT code found the electrons' ground state again for the spectrum, with its own PAW datasets, at the structure that an earlier build had relaxed. Since the spectrum nears the absorption edge of a shell in those datasets' cores, the DFT code then generated new datasets on the fly, with more valence electrons, and repeated the SCF. The spectrum is from those. The spectrum's ε₁ includes, at each photon energy, the part from the empty bands above those that are summed, and from the atoms' cores where their datasets allow that.", "The mean ε₁ first rises through zero at 2.13 eV, but with an ε₂ of 15 that is too damped to count as a plasmon. The lowest zero that is sharp, or has little loss, is the plasmon at 21.59 eV.", "Up to 8 eV, the mean ε₂ of the transitions between bands has local peaks of 22 at 1.5 eV, 17 at 2.8 eV and 22 at 5.1 eV. It is already over 1 at 0.3 eV, the lowest energy that is looked at, so no onset is given. A clear window, in which it stays under 1 just above the plasmon, is looked for only where the plasmon lies under 5 eV.", "Between 0.5 and 5 eV, a small sphere of it in water absorbs with its most prominent peak at 4.08 eV, where its cross-section for each volume is 27 μm² per μm³ and ε is 2.6 + 14i. The sphere's plasmon needs ε₁ near −3.5 and a small ε₂.", "ε₁ only grazes zero at the plasmon of 21.59 eV, so a small change in ε₁ would remove that crossing. At energies just above the plasmon it stays under 0.03, and it turns negative again at 22.16 eV. Its widest positive stretch after that is from 23.84 eV to the spectrum's end, at 24.00 eV.", "The remaining notes are on the crystal's structure and ground state.", "The crystal lies 9 meV per atom above another structure of this formula, one from OQMD in space group Imma."]}, "run_times": {"this_property": ["r²SCAN single point with independent-particle optics (2 atoms, 2,048 k-points, 21 empty bands, k·p interpolation between the k-points): 17 s on 16 vCPUs (Intel Xeon)."]}}